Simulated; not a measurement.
{"formula": "Y2Cu3AgAl4", "space_group": "P-4m2", "property": "orbital make-up of the electronic states", "method": {"name": "r²SCAN, with Löwdin's projections of the states", "program": "our DFT code", "known_error": "In our tests on 61 crystals, our DFT code and VASP agreed within 0.05 eV on a centre and 1 point on a share nine times in ten, but another choice of orbitals often changes a share by 10 to 60% of itself, and typically moves a centre by 0.1 eV, or by 0.3 for an early metal's d and 0.7 for a metal's p."}, "notes": ["Our DFT code projects the states on free atoms' orbitals, made orthogonal by Löwdin's method, and our own script averages over energy, so counts and shares are approximate.", "A shell's centre is the mean energy of the middle 80% of its filled states, over all its element's atoms, and its marks are the means around their 10% and 90% points. Its count includes its share of the bonds, so a formally empty shell has one too.", "Energies are from the Fermi level, and states are counted down to −12 eV, or −17 for Y 4d and Al 3p. A shell may have gaps between its marks, so its centre is a mean and needn't be a level. Weight in a distant band can pull a mark far out, and the centre too.", "Densities of states are of both spins, and are converged to about 5%, except beside narrow peaks and in dips. Those at the Fermi level are averaged over about 0.1 eV, so beside a steep edge they take in its tail.", "The rest of the states lies in shells that aren't named, such as most elements' outer s, or in no orbital, as between the atoms. Most metals' empty p shells aren't projected on, so their neighbours' counts and shares take in part of that weight.", "The d shell of Y is wide enough to take in part of the neighbours' states, so its weight in the filled states and at the Fermi level can be too high."], "values": {"filled_shells": {"Y 4d": {"electrons_per_atom": 2.2, "centre_eV": -2.04, "lower_mark_eV": -5.9, "upper_mark_eV": -0.2}, "Cu 3d": {"electrons_per_atom": 9.7, "centre_eV": -3.52, "lower_mark_eV": -4.2, "upper_mark_eV": -2.7}, "Ag 4d": {"electrons_per_atom": 9.7, "centre_eV": -5.77, "lower_mark_eV": -6.6, "upper_mark_eV": -4.4}, "Al 3p": {"electrons_per_atom": 2.5, "centre_eV": -2.74, "lower_mark_eV": -6.4, "upper_mark_eV": -0.5}}, "states_at_the_fermi_level_per_eV_per_atom": 0.44, "mean_states_per_eV_per_atom_in_ranges_from_the_fermi_level": {"−1.5 to 0 eV": 0.53, "−0.3 to 0 eV": 0.48, "0 to 0.3 eV": 0.45, "0 to 1.5 eV": 0.33}, "shares_at_the_fermi_level_percent": {"Y 4d": 40, "Al 3p": 39, "Cu 3d": 7, "Ag 4d": 2, "the rest": 12}, "states_at_the_fermi_level_per_eV_per_atom_of_its_element": {"Y 4d": 0.88, "Cu 3d": 0.099, "Ag 4d": 0.077, "Al 3p": 0.42}}, "structure": {"cell": {"a": 4.151, "c": 10.274}, "sites": [["Y", "2g", 0, 0.5, 0.2561], ["Cu", "1a", 0, 0, 0], ["Cu", "2g", 0, 0.5, 0.6292], ["Ag", "1b", 0.5, 0.5, 0], ["Al", "1c", 0.5, 0.5, 0.5], ["Al", "1d", 0, 0, 0.5], ["Al", "2g", 0, 0.5, 0.8605]], "relaxed_in": "r²SCAN", "starting_structure": "a calculated one from the Alexandria database"}, "ground_state": {"method": "r²SCAN", "program": "our DFT code", "energy_above_hull_meV_per_atom": 50, "magnetic_order": "none"}, "notes_on_the_results": {"notes": ["Within 1.5 eV of the Fermi level the density of states, per eV and atom and averaged over about 0.1 eV, is highest (0.62) at −0.90 eV. It stays above half of that from −2.18 to +1.03 eV, which reaches beyond those 1.5 eV. Within 1.5 eV of the Fermi level it is lowest (0.21) at +1.45 eV."]}, "run_times": {"this_property": ["Our DFT code, r²SCAN single point with density of states (10 atoms, 324 k-points, 1,792-point k-mesh for the density of states): 26 s on 16 vCPUs (Intel Xeon)."]}}